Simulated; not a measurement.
{"step": "CH2CHCH* → C2H2* + CH2*", "covered_by": "Si*, 18 in the cell, or 15.6 a nm²", "face": "NiSi₂(111)", "about": "Part of a network of reactions for the thermal atomic layer deposition of NiSi2 on itself. The slab was cut from the crystal at rev-vdW-DF2's lattice (a = 5.437 Å), and is 10.9 Å thick, with its lowest 50% of atoms held and Si outermost. In rev-vdW-DF2 it had the lowest surface energy of 18 endings of 9 low-index faces that aren't polar, each in its smallest cell, at chemical potentials midway between those of the film's equilibria with its two neighbouring solids. In rev-vdW-DF2's tests of this slab with Cl, CO and an adatom, a finer k-mesh than the energies' moved an energy of adsorption by up to 0.02 eV (2.5%), a wider cell (where the site was the same) by 0.009 eV (1.1%), and more held layers by 0.01 eV (1.2%), where the percentages are of those energies' mean size.", "method": "Plane-wave PAW DFT in our DFT code. rev-vdW-DF2 made the structures and vibrations, from starts that learned potentials proposed, and r²SCAN+rVV10, optB88-vdW and RPBE are single points on those structures. optB88-vdW is close kin to rev-vdW-DF2, so their agreement shows little. RPBE has no dispersion, so it binds large fragments too weakly, to the slab and to each other. A star marks what is adsorbed. Energies are electronic, with no zero-point energy unless they say so. PET-MAD ran with D3 dispersion. The slab is Ni36Si72, with its lowest 54 atoms held, in a cell of 1.15 nm² by 30 Å, with a dipole correction. Its k-mesh is 2×2 shifted for structures and 3×3 shifted for energies, which are extrapolated from a Gaussian smearing of 0.2 eV. Each energy had a search for lower electronic states. rev-vdW-DF2's also tested for a magnet, and the other methods have spin only where it found one. In a bond or a structure the slab's atoms are marked (s) and the layer's (l), and z is from the slab's highest atom under the layer alone. Atoms count as bonded within 1.22 times the sum of their covalent radii plus 0.1 Å, and hollows of different stacking aren't told apart. Wavenumbers are with the slab held still, so by the reduced mass the stretch of a bond to one of its atoms is too low, by up to about half where that atom is much the lighter. The layer is held still too, so the stretch of a heavy atom's bond to one of its light atoms can be several times too low. The layer serves as the surface. Its atoms stay near their places in the lowest arrangement found in which all touch the slab, and none of the slab's moves by over about 1.8 Å. Each energy is taken against that layer alone. Whatever the equation names is added to the whole layer. Whether such a layer would form, or last at a process's temperature, isn't tested here. Each reactant and product is at its lowest found, in a cell of its own with the whole layer.", "the_layer_alone_in_rev-vdW-DF2": {"copies_by_their_bonds": {"Si to 1 Ni and 3 Si": 9, "Si to 1 Si": 9}, "contacts_of_bonding_length_between_copies": {"Si–Si": 27}}, "search": "The learned potential PET-MAD began 18 scans and 40 guesses with the bonds half made, and refined the lowest. DFT tried 2 of its lowest paths, and a lower one may exist. Moves between sites are taken to be faster than the step.", "known_errors": ["Against 15 barriers of small molecules on Ru, Rh, Ir and NiAl, derived from measurements (three are those of functionals that match molecular beams, one of them RPBE), the mean absolute error was 0.41 eV (46% of the mean size) in rev-vdW-DF2, 0.50 (55%) in r²SCAN+rVV10, 0.35 (39%) in optB88-vdW and 0.16 (18%) in RPBE. On average rev-vdW-DF2 put the 7 from the gas 0.56 eV (77%) too low, the 5 splittings on the surface 0.29 eV (31%) too low and the 3 recombinations 0.28 eV (22%) too high. In rev-vdW-DF2, 29 differences between them of over 0.2 eV (0.87 on average) were 58% off, and 86% had the right sign. So rev-vdW-DF2 missed our pass mark (0.2 eV and 25%, with differences under 50% off and 85% right in sign). RPBE met it. Trends between faces are barely tested. No measured case had a halogen, a precursor or a large ligand, or was on Mo or a silicide.", "That check is of clean faces. Among spectators only two values were checked, water's binding among O on Ru and CO's barrier to burning among O on Rh (with 0.44 of a layer, against the measured 0.5), and the mean absolute error was 0.18 eV (20% of the mean size) in rev-vdW-DF2, 0.33 (37%) in r²SCAN+rVV10, 0.18 (21%) in optB88-vdW and 0.27 (30%) in RPBE. These are too few for a pass.", "A lower arrangement may exist. A fragment that is no step's reactant has seldom had such a start.", "Of 161 random states and tops on covered faces, a search twice as long from another seed found one lower by over 0.1 eV for 29 (18%), by 1.12 eV at most, and only a higher one for 25. It found one for 1 of the 2 that had none.", "In 14 random cases with no spin in the narrower cells, VASP's r²SCAN+rVV10 gave the saddles' heights over their two ends within 0.008 eV of this program's on average (1.0% of their mean size), and 0.04 eV at worst."], "outcome": "The top is a saddle that was converged on DFT's forces, with a negative curvature along its mode. DFT relaxations from its two sides gave the structures before and after it. Those could stop at 0.05 eV/Å, so either may be a shelf and no true minimum.", "top_above_the_reactants_eV": {"covered": {"rev-vdW-DF2": 2.11, "r²SCAN+rVV10": 2.38, "optB88-vdW": 2.03, "RPBE": 2.4, "range": "0.37 eV, 17% of their mean size (0.35 eV without RPBE)"}, "clean": {"rev-vdW-DF2": 1.98, "r²SCAN+rVV10": 2.15, "optB88-vdW": 1.96, "RPBE": 2.13}}, "top_above_the_products_eV": {"covered": {"rev-vdW-DF2": 1.1, "r²SCAN+rVV10": 1.26, "optB88-vdW": 1.09, "RPBE": 1.26, "range": "0.17 eV, 14% of their mean size (0.17 eV without RPBE)"}, "clean": {"rev-vdW-DF2": 1.05, "r²SCAN+rVV10": 1.16, "optB88-vdW": 0.97, "RPBE": 0.97}}, "reaction_energy_eV": {"covered": {"rev-vdW-DF2": 1.01, "r²SCAN+rVV10": 1.12, "optB88-vdW": 0.94, "RPBE": 1.14, "range": "0.20 eV, 19% of their mean size (0.18 eV without RPBE)", "signs": "agree"}, "clean": {"rev-vdW-DF2": 0.93, "r²SCAN+rVV10": 0.99, "optB88-vdW": 0.99, "RPBE": 1.16}}, "rise_of_the_top_from_the_clean_face_eV": {"rev-vdW-DF2": -0.11, "r²SCAN+rVV10": 0.03, "optB88-vdW": -0.33, "RPBE": -0.04, "range": "0.36 eV, 282% of their mean size (0.36 eV without RPBE)", "signs": "too near zero to tell"}, "rates": {"about": "By transition-state theory, at kT/h over the highest in free energy of the top and the two sides, with no tunnelling, diffusion or count of equivalent paths. Where two fragments meet, a constant is per site, and is to be multiplied by both coverages. The adsorbate's atoms vibrate harmonically on a rigid slab, with imaginary modes and those under 50 cm⁻¹ raised to that, which understates the entropy of what is loosely bound. They leave out the layer's own vibrations and the entropy of its arrangements.", "°C": [200, 300, 400], "forward": {"rev-vdW-DF2_zero_point_change_to_the_top_eV": -0.12, "rev-vdW-DF2_prefactor_over_the_top_at_300_°C_per_s": "5.2e+12", "log10_rate_constant_per_s": {"rev-vdW-DF2": [-8.6, -4.8, -2.1], "r²SCAN+rVV10": [-11.4, -7.1, -4.1], "optB88-vdW": [-7.7, -4.1, -1.5], "RPBE": [-11.6, -7.3, -4.3], "range": [3.9, 3.2, 2.8], "range_without_RPBE": [3.7, 3.0, 2.6]}}, "backward": {"rev-vdW-DF2_zero_point_change_to_the_top_eV": -0.06, "rev-vdW-DF2_prefactor_over_the_top_at_300_°C_per_s": "8.2e+12", "log10_rate_constant_per_s": {"rev-vdW-DF2": [1.7, 3.7, 5.1], "r²SCAN+rVV10": [0.1, 2.4, 4.0], "optB88-vdW": [1.8, 3.8, 5.2], "RPBE": [0.0, 2.3, 3.9], "range": [1.8, 1.5, 1.3], "range_without_RPBE": [1.7, 1.4, 1.2]}}}, "in_rev-vdW-DF2": {"apart": {"CH2CHCH*": "C to 1 Si (×2)", "CH2*": "C to 2 Si", "C2H2*": "C to 1 Si (×2)"}, "along_the_path": {"before": {"eV_against_the_top_on_the_structures_mesh": -0.83, "parting_C3–C5_Å": 1.55, "bonded": "C to 1 Si (×3)"}, "top": {"eV_against_the_top_on_the_structures_mesh": 0.0, "parting_C3–C5_Å": 2.32, "bonded": "C to 1 Si (×3)"}, "after": {"eV_against_the_top_on_the_structures_mesh": -1.21, "parting_C3–C5_Å": 4.11, "bonded": "C to 1 Si (×2); C to 2 Si"}}, "at_the_top": {"bonds_to_the_slab_Å": {"C1–Si(l)": [1.85], "C3–Si(l)": [1.91], "C5–Si(l)": [1.82]}, "own_bonds_Å": {"C1–H2": 1.1, "C1–C3": 1.4, "C3–H4": 1.1, "C5–H6": 1.1, "C5–H7": 1.09}, "bader_charge_e": -2.2, "bader_charges_e": {"C1": -0.79, "H2": 0.03, "C3": -0.66, "H4": 0.04, "C5": -0.89, "H6": 0.03, "H7": 0.04}, "work_function_eV": {"the_layer_alone": 4.77, "with_it": 4.28}, "wavenumbers_cm-1": "314i 133 162 274 359 495 532 568 624 642 713 775 891 1045 1217 1262 1326 2989 2997 3023 3100", "structure_Å": "C1 0.00 0.00 4.28; H2 -0.43 -0.51 5.16; C3 0.97 0.99 4.49; H4 1.09 1.38 5.51; C5 2.87 -0.34 4.70; H6 3.64 0.20 5.27; H7 2.26 -0.99 5.33; Si(l) -0.26 -0.68 2.59; Si(l) 1.42 2.08 2.99; Si(l) 3.35 -0.83 3.02"}}, "doubts": ["Some of these results are doubtful; see the notes after them."], "notes_on_the_results": {"doubts": ["CH2CHCH* moves an atom of the slab or the layer by 1.4 Å, so it doesn't simply lie on the face as that was cut.", "CH2* moves an atom of the slab or the layer by 1.42 Å, so it doesn't simply lie on the face as that was cut.", "In rev-vdW-DF2 1 of 6 starts of CH2* didn't stay as they were. The lowest of those moved an atom of the surface by 2.0 Å, 0.26 eV below the given state, which may be short-lived.", "C2H2* moves an atom of the slab or the layer by 1.34 Å, so it doesn't simply lie on the face as that was cut.", "The top moves distant atoms of the slab or the layer by up to 0.62 Å, so its energy may include a change of the face itself."]}, "run_times": ["a search for a fragment's layers with the learned potential PET-MAD (129 atoms): 3,088 s on 16 vCPUs (AMD EPYC).", "anneals by molecular dynamics, and relaxations with a learned potential, and not DFT (126 atoms): 99 s on one shared H100.", "relaxations with a learned potential, and not DFT (126 atoms): 1 s on one shared H100.", "rev-vdW-DF2 relaxation of a slab in our DFT code, 2 runs (126 atoms): 89 to 126 s each on 16 vCPUs (AMD EPYC).", "rev-vdW-DF2 single point on a slab in our DFT code, with a search for lower electronic states, 4 runs (126 to 133 atoms): 62 to 525 s each on 16 vCPUs (AMD EPYC, Intel Xeon).", "a search for a fragment's poses with the learned potential PET-MAD (133 atoms): 1,029 s on 16 vCPUs (AMD EPYC).", "a search for a step's saddles with the learned potential PET-MAD (133 atoms): 2,765 s on 16 vCPUs (Intel Xeon).", "rev-vdW-DF2 search for a saddle and its ends in our DFT code, with the learned potential PET-MAD choosing the steps (133 atoms): 1,377 s on 16 vCPUs (AMD EPYC).", "r²SCAN+rVV10 single point on a slab in our DFT code, with a search for lower electronic states, 2 runs (126 to 133 atoms): 443 to 550 s each on 16 vCPUs (Intel Xeon).", "optB88-vdW single point on a slab in our DFT code, with a search for lower electronic states, 2 runs (126 to 133 atoms): 111 to 143 s each on 16 vCPUs (Intel Xeon).", "RPBE single point on a slab in our DFT code, with a search for lower electronic states, 2 runs (126 to 133 atoms): 53 to 110 s each on 16 vCPUs (AMD EPYC, Intel Xeon).", "rev-vdW-DF2 force constants of an adsorbate by finite differences in our DFT code, 2 runs (133 atoms): 344 to 1,392 s each on 16 vCPUs (AMD EPYC, Intel Xeon)."]}